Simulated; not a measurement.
{"formula": "CoAl", "space_group": "Pm-3m", "property": "relaxed structure and ground state", "method": {"name": "r²SCANh", "program": "dft", "in_general": "The crystal is relaxed with density functional theory in a plane-wave PAW code, using r²SCANh, a hybrid of r²SCAN with a tenth of exact exchange, with spin. DFT starts from a learned potential's guess (PET-MAD or PET-OMat) where that lies near the starting structure, and from the starting structure too where the guess goes far. A few collinear magnetic orders are tried wherever a moment survives, and the relaxation keeps the starting symmetry unless such an order lowers it. All this is at 0 K, for perfectly ordered crystals, without zero-point energy, spin–orbit coupling, a Hubbard U or long-range dispersion forces. Here r²SCAN relaxes each crystal first and searches its magnetic orders. r²SCANh then relaxes it again on a coarser k-mesh, and its energy is corrected to the usual mesh by the change that r²SCAN shows between the two. That leaves an error of about 2 meV per atom in an insulator, and up to 20 in a metal. Where both functionals give a crystal no moments and a gap of over 0.15 eV, and r²SCAN shows that the coarser mesh displaces its structure, that is corrected in the same way.", "caveats": ["In a magnetic alloy or element, r²SCANh has several states of the d orbitals, and one of lower symmetry may lie below this one. In our tests in HSE06 one did in four of eight such metals, by 0.04 to 0.21 eV per atom. Opposed spins can themselves lower the symmetry and reach such a state, so the difference between the two orders may be off by as much.", "The hcp Co that was compared keeps the crystal's symmetry. In our tests in HSE06, a state of its d orbitals with lower symmetry lay up to 0.11 eV per atom below that, though still above fcc Co."]}, "notes": ["In a magnetic alloy or element, r²SCANh has several states of the d orbitals, and one of lower symmetry may lie below this one. In our tests in HSE06 one did in four of eight such metals, by 0.04 to 0.21 eV per atom. Opposed spins can themselves lower the symmetry and reach such a state, so the difference between the two orders may be off by as much.", "r²SCANh began from r²SCAN's result, and ran on a coarser k-mesh. Its energy is corrected to the usual mesh by the change that r²SCAN shows between the two, which in a metal leaves it uncertain by 5 to 20 meV per atom.", "The hcp Co that was compared keeps the crystal's symmetry. In our tests in HSE06, a state of its d orbitals with lower symmetry lay up to 0.11 eV per atom below that, though still above fcc Co."], "values": {"volume_Å3_per_atom": 11.58, "density_g_per_cm3": 6.16, "formation_energy_eV_per_atom": -0.514, "band_gap_eV": 0.0, "magnetic_order": "antiferromagnetic", "net_spin_moment_μB_per_formula_unit": 0.0, "largest_atomic_spin_moment_μB": 1.11}, "structure": {"cell": {"a": 2.85}, "sites": [["Co", "1a", 0, 0, 0], ["Al", "1b", 0.5, 0.5, 0.5]], "relaxed_in": "r²SCANh", "starting_structure": "a calculated one from the Open Quantum Materials Database", "before_relaxation": {"space_group": "Pm-3m", "cell": {"a": 2.82}, "sites": [["Co", "1a", 0, 0, 0], ["Al", "1b", 0.5, 0.5, 0.5]]}}, "notes_on_the_results": {"notes": ["Relaxed CoAl: space group Pm-3m, 2 atoms in the primitive cell, 11.58 Å³ per atom, 6.16 g/cm³", "Neighbours: Co has 8 Al at 2.47 Å and 6 Co at 2.85 Å. Al has 8 Co at 2.47 Å and 6 Al at 2.85 Å.", "Formation energy: −0.514 eV per atom, from ferromagnetic fcc Co (space group Fm-3m; r²SCANh puts this form 136 meV per atom lower than hcp Co) and fcc Al (space group Fm-3m).", "Magnetism: antiferromagnetic, with no net moment. Spins are opposed in 2/3 of the Co–Co pairs at 2.85 Å and in 2/3 at 4.03 Å. The spins form alternating (110) layers, 2.0 Å apart. The moments within atomic spheres, whose radii are about 0.4 of each atom's shortest bond and so grow with it, are Co ±1.11 μB. r²SCAN searched the magnetic orders from six collinear starts, and its best with opposed spins was then relaxed in r²SCANh, as were parallel spins. In r²SCANh it lies 114 meV per Co below them, give or take 40 on these k-meshes. In r²SCAN itself, the best order with opposed spins lies 21 meV per Co below parallel spins.", "This order strains the crystal by up to 2.3%, which is averaged out in the structure above.", "r²SCAN had relaxed the crystal to 11.37 Å³ per atom.", "Band gap (r²SCANh): none, so it is a metal."]}, "run_times": {"this_calculation": ["r²SCAN single point, 15 runs: from 3 s (2 atoms, 500 k-points, spin-polarised) to 11 s (4 atoms, 4,536 k-points, spin-polarised) on 4 vCPUs (AMD EPYC), summing to 95 s.", "r²SCAN single point (8 atoms, 864 k-points, spin-polarised, light settings): 6 s on 16 vCPUs (Intel Xeon).", "r²SCAN relaxation, 4 runs (spin-polarised): from 9 s (2 atoms, 4,000 k-points, 6 steps) to 13 s (2 atoms, 9,826 k-points, 4 steps) on 4 vCPUs (AMD EPYC), summing to 43 s.", "r²SCAN relaxation (4 atoms, 5,488 k-points, spin-polarised, 5 steps): 16 s on 16 vCPUs (Intel Xeon).", "r²SCANh single point, 5 runs (spin-polarised): from 74 s (2 atoms, 2,048 k-points) to 2.8 min (4 atoms, 1,024 k-points) on 16 vCPUs, summing to 11 min.", "r²SCANh relaxation, 2 runs (spin-polarised, 5 steps): 3.5 min (2 atoms, 2,048 k-points) and 12 min (4 atoms, 1,024 k-points) on 16 vCPUs (Intel Xeon).", "Together these used 7.2 vCPU-hours."]}}